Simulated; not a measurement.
{"formula": "Ba2NiCuP2", "space_group": "P-6m2", "property": "vacancy", "of": {"defect": "P vacancy", "site": ["P", "1d", "1/3", "2/3", 0.5], "charge": 0}, "method": {"name": "r²SCAN supercell, relaxed in a fixed cell", "program": "dft", "known_error": "In 25 pure metals the vacancy's energy was 0.3 eV from the measured one on average and up to 1.1 eV off; no alloy or metallic compound was checked, and of magnetic compounds only two oxides, whose O vacancies were 0.3 and 0.9 eV too high."}, "notes": ["It is in a supercell of 54 atoms that repeats every 9.5 Å.", "In the compound the chemical potential of P is at most its element's, and wherever it is lower, the vacancy costs less by as much.", "An element's sites are numbered in the order in which the structure lists them."], "structure": {"cell": {"a": 4.072, "c": 9.472}, "sites": [["Ba", "2g", 0, 0, 0.2443], ["Ni", "1c", "1/3", "2/3", 0], ["Cu", "1f", "2/3", "1/3", 0.5], ["P", "1d", "1/3", "2/3", 0.5], ["P", "1e", "2/3", "1/3", 0]], "relaxed_in": "r²SCAN", "starting_structure": "a calculated one from the Open Quantum Materials Database"}, "values": {"formation_energy_with_its_atom_put_in_its_element_eV": 2.89, "the_same_with_no_atom_moved_eV": 3.74, "element_as": "black P (space group Cmce; measured enthalpies usually start from red P or else from white P, which lies higher)", "change_of_net_moment_muB": 0.0}, "ground_state": {"method": "r²SCAN", "program": "dft", "energy_above_hull_meV_per_atom": 86, "magnetic_order": "none"}, "notes_on_the_results": {"notes": ["Of the sites that DFT relaxed, the cheapest is P1.", "Relaxing moves the nearest atoms: 3 Cu by 0.50 Å outwards.", "A learned potential (PET-OMat) gave DFT its first guesses, and found no other low minimum by pushing the atoms around this vacancy. From the undistorted crystal, DFT reached the same energy. Also relaxed: P2, 0.23 eV higher (its largest move is Ni's 0.56 Å). That comparison is only on the relaxation's coarser k-points."]}, "run_times": {"this_property": ["The learned potential PET-OMat, relaxations of a supercell with a vacancy (53 atoms, 2 defect positions): 32 s on 16 vCPUs (AMD EPYC).", "r²SCAN relaxation in a fixed cell, 5 runs (3×3×3 k-mesh): from 25 s (53 atoms, 4 steps) to 1.9 min (53 atoms, 7 steps) on 16 vCPUs, summing to 4.2 min.", "r²SCAN single point, 11 runs (53 atoms): from 20 s (3×3×3 k-mesh) to 1.9 min (3×3×3 k-mesh, spin-polarised) on 16 vCPUs, summing to 12 min.", "r²SCAN single point, 2 runs (6 atoms): 11 s (243 k-points) and 30 s (1,350 k-points) on 4 vCPUs (Intel Xeon).", "Together these used 4.5 vCPU-hours.", "Its runs, timed or not, include those on the perfect crystal, but not any shared ones behind its element's energy."]}}